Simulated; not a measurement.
{"formula": "Ag3Sn2Ge3P6", "space_group": "I-43m", "property": "phonon spectrum", "method": {"name": "harmonic phonons by finite displacements in r²SCAN", "program": "The DFT code for the forces and phonopy 4.13 for the interpolation, with our own scripts for the force constants and sums", "known_error": "In our tests of r²SCAN on insulators without moments, the highest optical frequency at Γ, without any longitudinal shift, was typically 1.3% from the measured one (91 crystals) and the entropy at 298 K 1.2% (62), with nine in ten within about 6 and 4%, but one soft polar mode was 30% too low."}, "notes": ["The force constants are from frozen waves at 3 distinct wavevectors, on a superlattice that is at least 18 Å across.", "The LO–TO splitting is from Born charges and ε∞ found by perturbation theory with r²SCAN.", "The optical frequencies at Γ are without the shift of the longitudinal modes.", "The sums over the modes are given whether or not the crystal survives to each temperature, and leave out anharmonicity and thermal expansion.", "An instability between the calculated wavevectors could be missed, as could a weak one to a uniform strain.", "The Debye temperature is that of a Debye spectrum with the same mean frequency, and can lie far from the usual one, which rests on the sound waves.", "The dispersion's lines are in the reciprocal axes of the conventional cell, and run from Γ up to the wave that doubles the primitive cell. A point with * is interpolated, which is least sure for the lowest branches, and can make a real mode imaginary. At ζ = 0 the longitudinal modes have their shift for that direction.", "The values leave out spin–orbit coupling."], "caution": "The crystal's structure or ground state is in some doubt; see the notes after the results.", "values": {"has_imaginary_modes": false, "highest_frequency_cm-1": 375, "optical_frequencies_at_gamma_cm-1": [46, 46, 46, 54, 54, 54, 69, 69, 74, 74, 74, 86, 89, 89, 89, 92, 92, 92, 98, 98, 98, 99, 99, 102, 109, 109, 109, 118, 118, 118, 120, 120, 120, 138, 138, 138, 140, 151, 151, 165, 165, 165, 176, 176, 176, 273, 273, 273, 284, 284, 284, 290, 290, 290, 293, 308, 308, 308, 316, 316, 335, 335, 341, 349, 349, 349, 352, 352, 352, 357, 357, 357, 358, 358, 358, 370, 370, 370, 374, 374, 374], "highest_longitudinal_frequency_at_gamma_cm-1": 375, "frequencies_at_zone_boundary_cm-1": {"N": [39, 42, 47, 49, 49, 53, 54, 66, 67, 68, 70, 73, 74, 78, 80, 81, 82, 82, 88, 89, 90, 93, 96, 98, 99, 102, 105, 107, 109, 110, 113, 113, 115, 118, 118, 120, 127, 141, 142, 145, 152, 160, 162, 163, 167, 172, 176, 176, 278, 279, 280, 280, 283, 283, 284, 287, 292, 295, 303, 313, 314, 325, 326, 326, 328, 330, 345, 345, 345, 351, 354, 355, 358, 359, 359, 363, 366, 367, 367, 368, 372, 372, 373, 374], "H": [50, 50, 50, 51, 51, 51, 68, 68, 68, 69, 69, 70, 70, 70, 77, 77, 77, 79, 79, 79, 99, 99, 99, 100, 100, 108, 111, 111, 111, 113, 113, 113, 115, 115, 117, 117, 117, 130, 142, 142, 142, 165, 165, 165, 170, 170, 170, 187, 280, 280, 280, 280, 280, 280, 289, 289, 289, 291, 291, 323, 323, 327, 327, 327, 327, 338, 343, 343, 343, 351, 351, 351, 358, 358, 358, 361, 369, 369, 369, 369, 369, 374, 374, 374]}, "dispersion_cm-1": {"(ζ, 0, 0)": {"ζ = 0": [0, 0, 0, 46, 46, 46, 54, 54, 55, 69, 69, 74, 74, 74, 86, 89, 89, 89, 92, 92, 92, 98, 98, 99, 99, 99, 102, 109, 109, 109, 118, 118, 118, 120, 120, 120, 138, 138, 138, 140, 151, 151, 165, 165, 165, 176, 176, 176, 273, 273, 273, 284, 284, 285, 290, 290, 293, 293, 308, 308, 308, 316, 316, 335, 335, 341, 349, 349, 352, 352, 353, 354, 357, 357, 357, 358, 358, 359, 370, 370, 370, 374, 374, 375], "ζ = 1/2*": [39, 39, 48, 48, 49, 50, 61, 61, 68, 69, 72, 72, 73, 73, 82, 82, 82, 85, 85, 86, 89, 92, 97, 97, 97, 101, 105, 109, 109, 112, 113, 113, 114, 116, 121, 121, 131, 136, 143, 143, 153, 160, 163, 163, 165, 173, 173, 180, 277, 277, 278, 283, 283, 283, 289, 289, 290, 293, 299, 315, 315, 321, 326, 329, 331, 332, 343, 346, 346, 348, 354, 354, 355, 361, 361, 361, 363, 368, 369, 369, 371, 373, 374, 374], "ζ = 1": [50, 50, 50, 51, 51, 51, 68, 68, 68, 69, 69, 70, 70, 70, 77, 77, 77, 79, 79, 79, 99, 99, 99, 100, 100, 108, 111, 111, 111, 113, 113, 113, 115, 115, 117, 117, 117, 130, 142, 142, 142, 165, 165, 165, 170, 170, 170, 187, 280, 280, 280, 280, 280, 280, 289, 289, 289, 291, 291, 323, 323, 327, 327, 327, 327, 338, 343, 343, 343, 351, 351, 351, 358, 358, 358, 361, 369, 369, 369, 369, 369, 374, 374, 374]}, "(ζ, ζ, 0)": {"ζ = 0": [0, 0, 0, 46, 46, 46, 54, 54, 55, 69, 69, 74, 74, 74, 86, 89, 89, 89, 92, 92, 92, 98, 98, 99, 99, 99, 102, 109, 109, 109, 118, 118, 118, 120, 120, 120, 138, 138, 138, 140, 151, 151, 165, 165, 165, 176, 176, 176, 273, 273, 273, 284, 284, 285, 290, 290, 293, 293, 308, 308, 308, 316, 316, 335, 335, 341, 349, 349, 352, 352, 353, 354, 357, 357, 357, 358, 358, 359, 370, 370, 370, 374, 374, 375], "ζ = 1/4*": [23, 31, 46, 46, 47, 49, 54, 58, 62, 70, 70, 71, 74, 75, 83, 85, 86, 87, 89, 90, 92, 93, 94, 98, 101, 101, 103, 108, 109, 110, 112, 115, 116, 118, 120, 124, 134, 140, 140, 142, 152, 154, 164, 164, 166, 174, 175, 176, 276, 276, 276, 283, 284, 284, 288, 289, 292, 294, 305, 310, 311, 320, 321, 331, 332, 336, 345, 346, 348, 352, 354, 354, 355, 358, 360, 361, 362, 365, 369, 369, 371, 373, 373, 375], "ζ = 1/2": [39, 42, 47, 49, 49, 53, 54, 66, 67, 68, 70, 73, 74, 78, 80, 81, 82, 82, 88, 89, 90, 93, 96, 98, 99, 102, 105, 107, 109, 110, 113, 113, 115, 118, 118, 120, 127, 141, 142, 145, 152, 160, 162, 163, 167, 172, 176, 176, 278, 279, 280, 280, 283, 283, 284, 287, 292, 295, 303, 313, 314, 325, 326, 326, 328, 330, 345, 345, 345, 351, 354, 355, 358, 359, 359, 363, 366, 367, 367, 368, 372, 372, 373, 374]}, "(ζ, ζ, ζ)": {"ζ = 0": [0, 0, 0, 46, 46, 46, 54, 54, 55, 69, 69, 74, 74, 74, 86, 89, 89, 89, 92, 92, 92, 98, 98, 99, 99, 99, 102, 109, 109, 109, 118, 118, 118, 120, 120, 120, 138, 138, 138, 140, 151, 151, 165, 165, 165, 176, 176, 176, 273, 273, 273, 284, 284, 285, 290, 290, 293, 293, 308, 308, 308, 316, 316, 335, 335, 341, 349, 349, 352, 352, 353, 354, 357, 357, 357, 358, 358, 359, 370, 370, 370, 374, 374, 375], "ζ = 1/2*": [44, 44, 44, 45, 45, 45, 56, 56, 63, 63, 63, 73, 73, 80, 80, 80, 84, 84, 84, 94, 94, 94, 101, 102, 102, 102, 107, 107, 107, 108, 117, 117, 117, 123, 123, 127, 127, 127, 131, 151, 151, 151, 162, 162, 167, 177, 177, 177, 279, 279, 279, 281, 281, 281, 283, 283, 289, 304, 304, 304, 323, 323, 323, 328, 328, 328, 347, 347, 353, 353, 353, 354, 354, 354, 360, 365, 365, 365, 366, 372, 372, 372, 372, 372], "ζ = 1": [50, 50, 50, 51, 51, 51, 68, 68, 68, 69, 69, 70, 70, 70, 77, 77, 77, 79, 79, 79, 99, 99, 99, 100, 100, 108, 111, 111, 111, 113, 113, 113, 115, 115, 117, 117, 117, 130, 142, 142, 142, 165, 165, 165, 170, 170, 170, 187, 280, 280, 280, 280, 280, 280, 289, 289, 289, 291, 291, 323, 323, 327, 327, 327, 327, 338, 343, 343, 343, 351, 351, 351, 358, 358, 358, 361, 369, 369, 369, 369, 369, 374, 374, 374]}}, "density_of_states": {"bin_width_cm-1": 20, "percent_of_modes": [0, 1, 7, 10, 11, 12, 4, 4, 7, 0, 0, 0, 0, 3, 9, 3, 6, 10, 11]}, "mean_frequency_cm-1": 200, "mean_frequency_by_element_cm-1": {"Ag": 84, "Sn": 113, "Ge": 193, "P": 290}, "debye_temperature_of_the_mean_frequency_K": 384, "widest_gap_cm-1": 86, "branch_groups": [{"branches": 48, "range_cm-1": [0, 187], "kinetic_energy_percent": {"Ag": 37, "Ge": 27, "Sn": 23, "P": 13}}, {"branches": 36, "range_cm-1": [273, 375], "kinetic_energy_percent": {"P": 82, "Ge": 14}}], "zero_point_energy_meV_per_atom": 37.2, "vibrational_free_energy_meV_per_atom": {"50 K": 36, "100 K": 32, "200 K": 13, "298 K": -15, "600 K": -145, "1000 K": -376}, "vibrational_entropy_J_per_K_mol_atoms": {"50 K": 4.4, "100 K": 11.8, "200 K": 23.8, "298 K": 32.4, "600 K": 49.0, "1000 K": 61.5}, "isochoric_heat_capacity_J_per_K_mol_atoms": {"50 K": 7.6, "100 K": 14.0, "200 K": 20.4, "298 K": 22.6, "600 K": 24.3, "1000 K": 24.7}, "isochoric_specific_heat_at_298_K_J_per_g_K": 0.328, "mean_on_site_force_constant_N_per_m": {"Ag": 54, "Sn": 119, "Ge": 208, "P": 168}, "rms_displacement_along_one_axis_at_298_K_Å": {"Ag": 0.124, "Sn": 0.094, "Ge": 0.084, "P": 0.087}, "rms_displacement_along_one_axis_at_0_K_Å": {"Ag": 0.047, "Sn": 0.039, "Ge": 0.04, "P": 0.048}}, "structure": {"cell": {"a": 10.541}, "sites": [["Ag", "12e", 0.1941, 0, 0], ["Sn", "8c", 0.2064, 0.2064, 0.2064], ["Ge", "12d", 0.25, 0.5, 0], ["P", "24g", 0.1253, 0.1253, 0.6341]], "relaxed_in": "r²SCAN", "starting_structure": "a measured one from the Crystallography Open Database"}, "ground_state": {"method": "r²SCAN", "program": "dft", "energy_above_hull_meV_per_atom": 0, "magnetic_order": "none"}, "notes_on_the_results": {"notes": ["The zone's boundary is listed only where a wave doubles the cell. The softest mode there has 76% of its kinetic energy on Ag and 15% on Sn, and moves the atoms mostly across the wavevector. Ag moves furthest.", "The remaining notes are on the crystal's structure and ground state.", "The ground state's band edges weren't searched for again with spin–orbit coupling, so its gap with that may be too wide.", "In r²SCAN, a gap as narrow as this crystal's is often half the real one, or less."]}, "run_times": {"this_property": ["r²SCAN single point (28 atoms, 128 k-points): 75 s on 4 vCPUs (AMD EPYC).", "r²SCAN single point, 39 runs: from 65 s (28 atoms, 128 k-points) to 5.8 min (56 atoms, 64 k-points) on 16 vCPUs (AMD EPYC), summing to 1.9 h.", "r²SCAN DFPT permittivity and Born charges with their ground state (28 atoms, 4×4×4 k-mesh, further k-points of its own for the field's response): 3.8 min on 16 vCPUs (AMD EPYC).", "phonopy, phonon spectrum and thermal properties from given force constants (28 atoms): 3 s on 4 vCPUs (AMD EPYC).", "phonopy, phonon density of states from given force constants (28 atoms): 2 s on 4 vCPUs (AMD EPYC).", "phonopy, phonon dispersion from given force constants (28 atoms): 2 s on 4 vCPUs (AMD EPYC).", "Together these used 31 vCPU-hours."]}}